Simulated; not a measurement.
{"material": "amorphous Al₇₀Hf₃₀ oxynitride with 32% N", "nominal_atomic_percent": {"Al": 28.9, "Hf": 12.38, "N": 18.79, "O": 39.93}, "how_its_cells_were_made": "The learned potential PET-MAD-S 1.6 cooled 6 melts of about 99 atoms (starting temperature 3700 to 4400 K) at 82 to 97 K/ps, with its pressure corrected to DFT's, to 45% of their starting temperature, and then to 300 K in a few ps. VASP, in r²SCAN+rVV10 without spin, then relaxed each glass's atoms and volume at 0 K. Springs kept the hot anions from pairing. So fast a quench leaves more disorder than a real glass has, and the composition may really crystallise or unmix.", "cell": "Number 4 of 6. One cell's values scatter about the glass's.", "atoms_in_the_cell": {"Al": 28, "Hf": 12, "N": 18, "O": 39}, "structure": {"method": "A learned potential's quench, last relaxed in r²SCAN+rVV10 by our DFT code.", "cubic_cell_side_angstrom": 10.381, "positions_angstrom": {"Al": [[2.0, 10.12, 1.2], [1.25, 1.73, 6.53], [2.6, 6.09, 9.18], [1.66, 7.65, 6.48], [1.55, 8.49, 9.02], [9.36, 7.83, 4.93], [0.38, 0.65, 9.37], [2.59, 4.4, 5.69], [3.76, 3.38, 0.28], [2.53, 6.79, 3.9], [6.78, 9.08, 9.64], [0.87, 2.54, 1.13], [7.88, 1.14, 9.75], [5.93, 3.73, 5.1], [4.8, 0.31, 0.53], [1.1, 4.39, 2.93], [4.07, 7.9, 0.35], [9.01, 7.52, 9.47], [9.0, 5.25, 1.21], [7.79, 2.29, 6.92], [0.94, 7.31, 1.34], [4.37, 9.57, 3.5], [8.44, 4.89, 4.11], [4.75, 6.14, 5.62], [4.42, 8.19, 8.02], [8.27, 4.24, 8.82], [1.17, 3.61, 8.74], [5.34, 3.89, 7.7]], "Hf": [[4.5, 1.33, 5.85], [1.32, 10.01, 3.99], [3.34, 2.24, 2.82], [6.05, 6.68, 2.9], [9.07, 2.13, 4.39], [9.15, 9.81, 7.02], [9.07, 9.73, 1.8], [7.23, 9.73, 4.48], [10.22, 5.23, 6.68], [7.35, 6.67, 6.8], [6.45, 2.07, 2.33], [5.9, 5.78, 9.76]], "N": [[8.96, 6.12, 5.36], [4.95, 9.24, 9.58], [2.23, 7.43, 0.04], [8.19, 0.8, 3.04], [1.83, 6.1, 5.48], [6.56, 0.98, 0.53], [7.96, 8.55, 6.0], [6.85, 4.95, 7.88], [4.29, 4.52, 6.29], [5.23, 6.66, 1.11], [0.42, 8.8, 5.64], [6.0, 2.51, 6.67], [0.68, 9.02, 2.05], [5.94, 8.58, 3.27], [4.29, 6.61, 8.9], [7.38, 3.34, 3.92], [1.4, 1.18, 2.26], [8.27, 0.88, 5.84]], "O": [[4.79, 2.6, 4.29], [10.16, 8.83, 8.81], [9.13, 6.54, 7.9], [4.88, 3.35, 1.77], [7.81, 4.8, 0.04], [7.74, 10.17, 8.56], [3.55, 1.59, 0.49], [5.0, 3.87, 9.47], [1.4, 3.56, 6.89], [3.65, 9.41, 1.5], [8.13, 8.65, 0.4], [8.05, 5.8, 2.61], [10.19, 3.94, 1.51], [10.02, 4.38, 8.64], [1.41, 6.16, 2.64], [9.87, 6.64, 0.48], [4.21, 6.26, 3.92], [2.51, 4.38, 9.51], [2.88, 1.4, 6.92], [3.13, 0.57, 4.2], [1.74, 10.07, 9.84], [5.33, 10.08, 5.22], [2.72, 8.65, 7.57], [5.29, 7.51, 6.59], [10.09, 4.07, 4.02], [1.33, 6.61, 7.99], [9.01, 3.47, 6.32], [8.76, 8.57, 3.46], [2.28, 3.61, 1.58], [2.34, 3.67, 4.08], [6.39, 5.6, 5.02], [2.83, 8.53, 3.99], [0.99, 2.26, 9.78], [0.59, 1.32, 4.98], [7.13, 7.45, 8.94], [8.1, 2.48, 8.68], [4.99, 0.74, 2.58], [0.17, 0.93, 7.67], [9.45, 0.75, 0.18]]}}, "density": {"method": "The volume that VASP's r²SCAN+rVV10 gave after the learned potential's quench.", "known_error": "It was 4% from the measured density (root mean square) in 45 oxide glasses and dense films.", "g_per_cm3": 5.6}, "thermal_conductivity": {"method": "Calculated by the harmonic theory of Allen and Feldman, in r²SCAN+rVV10 without spin, by our plane-wave PAW DFT code. That relaxed the cell's atoms again at its volume, to 0.003 eV/Å, and found its force constants by perturbation theory, at 500 eV and Γ. They were interpolated to 4×4×4 wavevectors, with the long-ranged forces of the Born charges. A mode's diffusivity sums its couplings to the others by the heat flux, and we gave that sum's delta function a Gaussian's standard deviation of 1.5 meV, which is four spacings of the lower half of the modes. The modes have Bose–Einstein statistics, and the structure is frozen at every temperature. Anharmonicity, the long free paths of sound waves, any electrons' heat and a film's interfaces are left out.", "known_error": "It usually reads low, and it failed its check on films. For about 55 bulk oxide glasses at room temperature, it gave a median 0.8 of the measured value, and 0.65 to 1.1 for eight in ten. About a quarter of those were measured as diffusivities, which we multiplied by our own heat capacities. For 19 oxide and nitride films the median was 0.8 too, but that range was 0.5 to 1.6, and it predicted the changes between one laboratory's films no better than assuming none. In–Zn and In–Ga–Zn oxides read 0.45 to 0.75, and no oxide of Hf or Zr could be checked. Other temperatures are nearly unchecked, and the cold values can be much lower still, as Si₃N₄'s was at 100 K.", "at_300_k_w_per_m_k": 0.937, "along_x_y_and_z_at_300_k_w_per_m_k": [0.959, 0.93, 0.923], "by_temperature_w_per_m_k": {"100 K": 0.363, "150 K": 0.562, "200 K": 0.723, "250 K": 0.845, "300 K": 0.937, "400 K": 1.06, "500 K": 1.13, "600 K": 1.17}}, "dielectric_response": {"method": "Perturbation theory in r²SCAN+rVV10 by our DFT code, on a shifted 2×2×2 mesh, with the ions' part from the harmonic modes at Γ. One soft mode can dominate that part in a cell.", "known_error": "These weren't themselves checked against measurements. In 356 oxide cells both constants were a median 2% above those of a method in VASP, whose static constant erred by about 25% against measured oxides. That one was 1.6 to 1.8 times too high for five of nine films with much La or Zr, and only 0.4 to 0.6 of the four highest measured constants, those of Nb₂O₅, SrTa₂O₆, LaLuO₃ and a bismuth borate.", "electronic_dielectric_constant": 4.01, "static_dielectric_constant": 13.6, "mean_born_charges_e": {"Al": 2.82, "Hf": 4.44, "N": -2.65, "O": -2.17}}, "run_times": ["r²SCAN+rVV10 relaxation, perturbation theory with a field and Allen–Feldman sums in our DFT code (97 atoms): 489 s on 16 vCPUs (AMD EPYC)."]}